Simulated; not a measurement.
{"formula": "PbMn2Br6", "space_group": "C2/m", "property": "orbital make-up of the electronic states", "method": {"name": "r²SCAN+U+rVV10 (U = 1.7 eV on Mn), with Löwdin's projections of the states", "program": "our DFT code", "known_error": "In our tests on eleven compounds of Cr to Ni, VASP's U, which acts on other orbitals than our DFT code's, gave the d states 1 to 9 points more of the valence edge, in one made the lowest empty state another band's, and moved the d states' centre up by up to 0.4 eV and the anion's p down by up to 0.6 in the five where those were compared, while another choice of orbitals often changes a share by 10 to 60% of itself."}, "notes": ["Our DFT code projects the states on free atoms' orbitals, made orthogonal by Löwdin's method, and our own script averages over energy, so counts and shares are approximate.", "A shell's centre is the mean energy of the middle 80% of its filled states, over all its element's atoms, and its marks are the means around their 10% and 90% points. Its count includes its share of the bonds, so a formally empty shell has one too.", "Energies are from the valence-band top, and states are counted down to −12 eV, or −17 for Pb 6s, Pb 6p and Br 4p. A shell may have gaps between its marks, so its centre is a mean and needn't be a level. Weight in a distant band can pull a mark far out, and the centre too.", "The U lowers the filled states of the shell that it acts on and raises the empty ones, so these figures depend on its size.", "The shares of the highest filled and the lowest empty state are means over any states that are degenerate with them. Those within 0.3 eV can differ, since a flatter band nearby can outweigh that state.", "The rest of the states lies in shells that aren't named, such as most elements' outer s, or in no orbital, as between the atoms. Most metals' empty p shells aren't projected on, so their neighbours' counts and shares take in part of that weight.", "These states are calculated without spin–orbit coupling, which would split Br 4p and Pb 6p.", "The remaining notes are on the crystal's structure and ground state.", "In our tests on five chlorides and bromides, the gap in r²SCAN with a U was up to 1.5 eV too narrow.", "With spin–orbit coupling a gap in r²SCAN+U+rVV10 is usually too narrow, so it needn't be nearer the real one than the gap without.", "r²SCAN+U+rVV10 can choose the wrong magnetic order, or give one to a crystal that really has none."], "structure": {"cell": {"a": 16.864, "b": 3.991, "c": 8.116, "beta": 99.77}, "sites": [["Pb", "2a", 0, 0, 0], ["Mn", "4i", 0.3292, 0, 0.6557], ["Br", "4i", 0.1681, 0, 0.5731], ["Br", "4i", 0.1797, 0, 0.119], ["Br", "4i", 0.491, 0, 0.7213]], "relaxed_in": "r²SCAN+U+rVV10 (U = 1.7 eV on Mn)", "starting_structure": "a calculated one from the Alexandria database"}, "values": {"filled_shells": {"Pb 6s": {"electrons_per_atom": 2.0, "centre_eV": -6.55, "lower_mark_eV": -7.9, "upper_mark_eV": -0.5}, "Pb 6p": {"electrons_per_atom": 1.4, "centre_eV": null, "lower_mark_eV": null, "upper_mark_eV": -1.7}, "Mn 3d": {"electrons_per_atom": 5.2, "centre_eV": -3.32, "lower_mark_eV": -4.2, "upper_mark_eV": -1.2}, "Br 4p": {"electrons_per_atom": 5.5, "centre_eV": -2.09, "lower_mark_eV": -3.8, "upper_mark_eV": -0.6}}, "shares_within_0.3_eV_of_the_valence_band_top_percent": {"Br 4p": 78, "Mn 3d": 13, "Pb 6s": 7, "the rest": 1}, "shares_within_0.3_eV_of_the_conduction_band_bottom_percent": {"Pb 6p": 64, "Br 4p": 24, "Mn 3d": 3, "the rest": 9}, "shares_of_the_highest_filled_state_percent": {"Br 4p": 81, "Pb 6s": 17, "Mn 3d": 1, "the rest": 1}, "shares_of_the_lowest_empty_state_percent": {"Pb 6p": 64, "Br 4p": 24, "Mn 3d": 2, "the rest": 10}}, "ground_state": {"method": "r²SCAN+U+rVV10", "program": "our DFT code", "energy_above_hull_meV_per_atom": 31, "magnetic_order": "antiferromagnetic"}, "notes_on_the_results": {"notes": ["Part of Pb 6p lies far down, among the s bands, which pull its lower mark down to −14.3 eV, and can pull its centre too, which comes out at −4.17 eV, so neither is given as a value."]}, "run_times": {"this_property": ["Our DFT code, r²SCAN+U+rVV10 single point with density of states (18 atoms, 84 k-points, 392-point k-mesh for the density of states, spin-polarised): 2.1 min on 16 vCPUs (Intel Xeon)."]}}